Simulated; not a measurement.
{"formula": "RbCoF3", "space_group": "Pm-3m", "property": "effective masses", "method": {"name": "r²SCAN+U without spin–orbit coupling or phonons, as the bare bands' conductivity masses, averaged over each edge's carriers at 300 K", "program": "The DFT code and BoltzTraP2 26.3.1"}, "notes": ["The distance to the next band is the least at one k-point, among the states within 0.1 eV of the edge.", "The masses are averaged over magnetic domains.", "The moments are held in their order, which a real crystal may have lost at 300 K. Another order, even of nearly the same energy, can halve or double a heavy mass.", "Values are capped at 50 mₑ. A heavier mass is only rough, and the interpolation's noise can make it far too light.", "These masses can depend strongly on the U, and with the same U two codes differed by a quarter in one of our tests. Real carriers in such a crystal may hop as small polarons, which are left out.", "The remaining notes are on the crystal's structure and ground state.", "In our tests on five chlorides and bromides, the gap in r²SCAN with a U was up to 1.5 eV too narrow. We have tested no fluoride, whose gap may be several eV too narrow.", "r²SCAN+U can choose the wrong magnetic order, or give one to a crystal that really has none."], "caution": "Some of these results are doubtful; see the notes after them.", "structure": {"cell": {"a": 4.123}, "sites": [["Rb", "1a", 0, 0, 0], ["Co", "1b", 0.5, 0.5, 0.5], ["F", "3c", 0, 0.5, 0.5]], "relaxed_in": "r²SCAN+U (U = 2.3 eV on Co)", "starting_structure": "a calculated one from the Materials Cloud three-dimensional crystals database, as copied in the data set Massive Atomic Diversity"}, "values": {"electron_mass_mₑ": "over 50", "electron_density_of_states_mass_mₑ": 37, "effective_density_of_conduction_states_at_300_K_per_cm3": 5.6e+21, "distance_to_the_next_conduction_band_of_its_spin_eV": 0.77, "hole_mass_mₑ": 13, "hole_density_of_states_mass_mₑ": 23, "effective_density_of_valence_states_at_300_K_per_cm3": 2.7e+21, "distance_to_the_next_valence_band_of_its_spin_eV": 0.0}, "ground_state": {"method": "r²SCAN+U", "program": "dft", "energy_above_hull_meV_per_atom": 0, "magnetic_order": "antiferromagnetic"}, "notes_on_the_results": {"notes": ["Electrons: 140 mₑ in all directions. Their density-of-states mass, with all bands and valleys, is 36.8 mₑ. At the edge's own wavevector, the next band of its spin lies 1.12 eV higher. Among the states within 0.1 eV of the edge, that vertical distance falls to about 0.77 eV.", "The magnetic cell is twice as large as the crystal's primitive cell. That folds the bands, so the next band can be the same one, brought from another wavevector."], "on_the_method": {"known_error": "We have no test on magnets or on bands as narrow as its electrons' and holes', whose masses depend strongly on the functional and the U, and whose real carriers often hop as small polarons."}}, "run_times": {"this_property": ["r²SCAN+U single point with band energies, 4 runs (10 atoms, 7×7×7 k-mesh, spin-polarised): from 7 s (bands at 44 k-points) to 24 s (bands at 320 k-points) on 16 vCPUs (AMD EPYC), summing to 63 s.", "BoltzTraP2, band interpolation and Boltzmann transport (10 atoms, 6 bands, 184 irreducible k-points): 5 s on 4 vCPUs (AMD EPYC).", "Together these used 17 vCPU-minutes."]}}